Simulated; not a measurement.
{"formula": "Pt2TaAl", "space_group": "P4/mmm", "property": "optical response and colour of a metal", "method": {"name": "r²SCAN", "program": "dft", "known_error": "In our tests on 21 metals, its reflectance near 633 nm missed the measured one by 4 percentage points in the median, but by 19 to 28 in copper, TiN and AuAl₂, and in an earlier test by 38 in VN."}, "notes": ["The spectrum is that of independent particles, without local fields or spin–orbit coupling. The free electrons' damping isn't calculated, but taken as 0.1 eV. The transitions between bands are smeared by 0.1 eV, and their lifetimes, which would smooth peaks and dips, are left out.", "A reflectance is a flat surface's at normal incidence, and the colour is that of its mirror reflection in daylight. They and ε are means over polarisations. The film is free-standing and has that mean ε, and the sunlight is AM1.5G. The sphere is far smaller than the wavelength, and a value for a range is a mean over photon energy.", "The lowest plasmon is taken as the first energy at which ε₁ rises through zero with an ε₂ under 2, or under 5 if that zero is sharp. The strongest peak of energy loss can lie far higher. Over 8 eV ε₁ often grazes zero, so the plasmon can be many eV wide, and another zero could have counted. Its energy hasn't been tested against measurement."], "values": {"unscreened_plasma_energy_of_free_electrons_eV": 5.92, "least_unscreened_plasma_energy_over_polarisations_eV": 5.56, "polarisation_of_plasmon_and_onset": "none, as they are those of the mean ε", "lowest_plasmon_eV": 21.6, "interband_onset_eV": null, "reflectance_percent": {"450 nm": 42, "550 nm": 47, "633 nm": 55, "650 nm": 58}, "permittivity_at_633_nm": {"ε1": -4.5, "ε2": 13}, "interband_ε2": {"0.5 eV": 51, "0.75 eV": 33, "1 eV": 30, "1.25 eV": 27, "1.5 eV": 21, "2 eV": 12, "3 eV": 12, "5 eV": 10}, "plasmonic_quality_−ε1/ε2_at_633_nm": 0.35, "colour_CIELAB": {"L*": 75, "a*": 4, "b*": 6, "C*": 7}, "sunlight_absorbed_by_an_opaque_piece_percent": 39, "daylight_through_a_10_nm_film_percent": 35, "width_of_hyperbolic_range_eV": 0.0, "absorption_of_a_small_sphere_in_water_um2_per_um3": {"400 to 700 nm": 19, "700 to 1350 nm": 5.2}, "mean_interband_ε2_from_800_to_2500_nm": 31}, "structure": {"cell": {"a": 2.895, "c": 7.265}, "sites": [["Pt", "2g", 0, 0, 0.2749], ["Ta", "1c", 0.5, 0.5, 0], ["Al", "1d", 0.5, 0.5, 0.5]], "relaxed_in": "r²SCAN", "starting_structure": "a calculated one from the Alexandria database"}, "ground_state": {"method": "r²SCAN", "program": "dft", "energy_above_hull_meV_per_atom": 60, "magnetic_order": "none"}, "notes_on_the_results": {"notes": ["The free electrons' plasma energy is 5.92 eV (6.1 across c and 5.6 along c). The mean ε₁ first rises through zero at 2.32 eV, but with an ε₂ of 12 that is too damped to count as a plasmon. The lowest zero that is sharp, or has little loss, is the plasmon at 21.60 eV.", "The mean ε₂ of the transitions between bands is already over 1 at 0.3 eV, the lowest energy that is looked at, so no onset is given. A clear window, in which it stays under 1 just above the plasmon, is looked for only where the plasmon lies under 5 eV.", "At 633 nm, depending on the polarisation, it reflects 57% across c and 52% along c, a contrast of 5 points.", "The absorption of a small sphere of it in water has no strong, clear peak between 0.5 and 5 eV, but rises to 38 μm² per μm³ by 5 eV. The sphere's plasmon needs ε₁ near −3.5 and a small ε₂.", "From 2.10 eV to 2.43 eV, ε₁ is negative for one polarisation and positive for another, and that is the widest of several such stretches. But to count as hyperbolic it has to be larger in size than ε₂ in both, and no such range is 0.05 eV wide. Within that stretch it comes nearest at 2.28 eV, where ε is −1.3 + 11i across c and 1.7 + 14i along c."]}, "run_times": {"this_property": ["r²SCAN single point with independent-particle optics (4 atoms, 968 k-points, 484-point k-mesh for the optics, 62 bands, k·p interpolation between the k-points): 33 s on 4 vCPUs (AMD EPYC)."]}}